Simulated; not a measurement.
{"formula": "C18H11IN2O", "space_group": "P-1", "property": "orbital make-up of the electronic states", "method": {"name": "r²SCAN+rVV10, with Löwdin's projections of the states", "program": "our DFT code", "known_error": "In our tests on 61 crystals, our DFT code and VASP agreed within 0.05 eV on a centre and 1 point on a share nine times in ten, but another choice of orbitals often changes a share by 10 to 60% of itself, and typically moves a centre by 0.1 eV, or by 0.3 for an early metal's d and 0.7 for a metal's p."}, "notes": ["Our DFT code projects the states on free atoms' orbitals, made orthogonal by Löwdin's method, and our own script averages over energy, so counts and shares are approximate.", "A shell's centre is the mean energy of the middle 80% of its filled states, over all its element's atoms, and its marks are the means around their 10% and 90% points. Its count includes its share of the bonds, so a formally empty shell has one too.", "What a shell has below the lowest energy that is counted, as in the 2s bands of N, O and F, is left out, so its count can be short.", "Energies are from the valence-band top, and states are counted down to −12 eV. A shell may have gaps between its marks, so its centre is a mean and needn't be a level. Weight in a distant band can pull a mark far out, and the centre too.", "The shares of the highest filled and the lowest empty state are means over any states that are degenerate with them. Those within 0.3 eV can differ, since a flatter band nearby can outweigh that state.", "The rest of the states lies in shells that aren't named, such as most elements' outer s, or in no orbital, as between the atoms.", "These states are calculated without spin–orbit coupling, which would split I 5p.", "The remaining notes are on the crystal's structure and ground state.", "In a crystal of molecules, the gap in r²SCAN+rVV10 was typically 35 to 45% narrower than by G₀W₀ in our tests."], "values": {"filled_shells": {"C 2p": {"electrons_per_atom": 2.7, "centre_eV": -5.12, "lower_mark_eV": -9.5, "upper_mark_eV": -1.2}, "H 1s": {"electrons_per_atom": 0.7, "centre_eV": -6.15, "lower_mark_eV": -9.8, "upper_mark_eV": -3.5}, "O 2p": {"electrons_per_atom": 4.6, "centre_eV": -3.32, "lower_mark_eV": -6.6, "upper_mark_eV": -0.8}, "N 2p": {"electrons_per_atom": 3.1, "centre_eV": -5.18, "lower_mark_eV": -9.7, "upper_mark_eV": -2.0}, "I 5p": {"electrons_per_atom": 4.9, "centre_eV": -2.43, "lower_mark_eV": -5.3, "upper_mark_eV": -1.3}}, "shares_within_0.3_eV_of_the_valence_band_top_percent": {"C 2p": 79, "I 5p": 11, "O 2p": 7, "N 2p": 1, "the rest": 1}, "shares_within_0.3_eV_of_the_conduction_band_bottom_percent": {"C 2p": 69, "O 2p": 15, "N 2p": 12, "the rest": 3}, "shares_of_the_highest_filled_state_percent": {"C 2p": 71, "I 5p": 16, "O 2p": 10, "N 2p": 1, "the rest": 1}, "shares_of_the_lowest_empty_state_percent": {"C 2p": 69, "O 2p": 13, "N 2p": 13, "H 1s": 1, "the rest": 4}}, "structure": {"cell": {"a": 7.082, "b": 8.26, "c": 13, "alpha": 95.95, "beta": 100.73, "gamma": 111.23}, "sites": [["C", "2i", 0.1142, 0.3762, 0.2805], ["C", "2i", 0.1337, 0.3966, 0.1763], ["C", "2i", 0.1385, 0.5162, 0.355], ["C", "2i", 0.1779, 0.5598, 0.1485], ["C", "2i", 0.2059, 0.7025, 0.2255], ["C", "2i", 0.2242, 0.8456, 0.3855], ["C", "2i", 0.2325, 0.8734, 0.4986], ["C", "2i", 0.2585, 0.0523, 0.6652], ["C", "2i", 0.2511, 0.8826, 0.2272], ["C", "2i", 0.2679, 0.2082, 0.8394], ["C", "2i", 0.2674, 0.0495, 0.5597], ["C", "2i", 0.2811, 0.2064, 0.7321], ["C", "2i", 0.2909, 0.3607, 0.9028], ["C", "2i", 0.3073, 0.2087, 0.5191], ["C", "2i", 0.3187, 0.3655, 0.6905], ["C", "2i", 0.3271, 0.5177, 0.8615], ["C", "2i", 0.333, 0.3616, 0.5834], ["C", "2i", 0.3411, 0.5206, 0.7577], ["H", "2i", 0.0785, 0.2484, 0.3036], ["H", "2i", 0.1191, 0.5078, 0.4346], ["H", "2i", 0.1115, 0.2829, 0.1186], ["H", "2i", 0.192, 0.5822, 0.0691], ["H", "2i", 0.2343, 0.9317, 0.6966], ["H", "2i", 0.2365, 0.0856, 0.8695], ["H", "2i", 0.281, 0.3611, 0.985], ["H", "2i", 0.3203, 0.2085, 0.4376], ["H", "2i", 0.3439, 0.6371, 0.9125], ["H", "2i", 0.3654, 0.4838, 0.5529], ["H", "2i", 0.3686, 0.6409, 0.7253], ["O", "2i", 0.2095, 0.747, 0.5454], ["N", "2i", 0.188, 0.68, 0.3281], ["N", "2i", 0.2609, 0.9659, 0.3217], ["I", "2i", 0.3015, -0.0013, 0.0957]], "relaxed_in": "r²SCAN+rVV10", "starting_structure": "a measured one from the Crystallography Open Database"}, "ground_state": {"method": "r²SCAN+rVV10", "program": "our DFT code", "energy_above_hull_meV_per_atom": 262, "magnetic_order": "none"}, "notes_on_the_results": {"notes": ["The remaining notes are on the crystal's structure and ground state.", "Its volume ends 9% smaller than in the measured structure from which it began. The calculation leaves out thermal and zero-point expansion."]}, "run_times": {"this_property": ["Our DFT code, r²SCAN+rVV10 single point with density of states (66 atoms, 48 k-points, 360-point k-mesh for the density of states): 3.6 min on 16 vCPUs (AMD EPYC)."]}}